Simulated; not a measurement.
{"formula": "SrPdAu2Ge", "space_group": "Imm2", "property": "electric field gradients and quadrupole couplings", "method": {"name": "r²SCAN", "program": "our DFT code", "known_error": "These runs use's own PAW data, which differ from the ground state's."}, "notes": ["The gradients are for atoms at rest. Vzz is the tensor's principal value of largest size. A coupling is the size of eQVzz/h, for the isotope's tabulated quadrupole moment Q (Stone, IAEA, INDC(NDS)-0833, 2021). A site's number counts its element's sites in the structure's order.", "Spin–orbit coupling is left out, which can move the gradients at and beside Au. In our tests it moved some heavy elements' by next to nothing, and Bi's in Bi₂Se₃ by over half."], "caution": "Some of these results are doubtful; see the notes after them.", "structure": {"cell": {"a": 4.22, "b": 4.448, "c": 11.206}, "sites": [["Sr", "2a", 0, 0, 0], ["Pd", "2b", 0, 0.5, 0.2462], ["Au", "2a", 0, 0, 0.4047], ["Au", "2b", 0, 0.5, 0.7399], ["Ge", "2a", 0, 0, 0.6297]], "relaxed_in": "r²SCAN", "starting_structure": "a calculated one from the Alexandria database"}, "values": {"sites": {"Sr": {"Vzz_1e21_V_per_m2": 0.81, "asymmetry": 0.41, "isotope": "87Sr", "quadrupole_coupling_size_MHz": 5.97, "highest_NQR_line_MHz": 0.981}, "Pd": {"Vzz_1e21_V_per_m2": -6.04, "asymmetry": 0.34, "isotope": "105Pd", "quadrupole_coupling_size_MHz": 96.4, "highest_NQR_line_MHz": 28.3}, "Au1": {"Vzz_1e21_V_per_m2": -21.5, "asymmetry": 0.02, "Vzz_axis": "along c (towards a neighbouring Ge)", "isotope": "197Au", "quadrupole_coupling_size_MHz": 284, "highest_NQR_line_MHz": 142}, "Au2": {"Vzz_1e21_V_per_m2": -5.83, "asymmetry": 0.91, "Vzz_axis": "along b", "isotope": "197Au", "quadrupole_coupling_size_MHz": 77.1, "highest_NQR_line_MHz": 43.6}, "Ge": {"Vzz_1e21_V_per_m2": -0.98, "asymmetry": 0.58, "isotope": "73Ge", "quadrupole_coupling_size_MHz": 4.66, "highest_NQR_line_MHz": 0.755}}}, "ground_state": {"method": "r²SCAN", "program": "our DFT code", "energy_above_hull_meV_per_atom": 62, "magnetic_order": "none"}, "notes_on_the_results": {"notes": ["By Löwdin's projections in our DFT code, Au1's d orbitals hold 9.67 electrons, and dxy + dx²−y² − (dxz + dyz)/2 − dz² is +0.06, with z along the axis of Vzz; Au2's d orbitals hold 9.64 electrons, and dxy + dx²−y² − (dxz + dyz)/2 − dz² is +0.08, with z along the axis of Vzz. These counts move charge from anions to cations, so they compare only between sites with like neighbours, and to about 0.03 electron. A positive imbalance makes Vzz more positive, but uneven p orbitals, which aren't counted, often outweigh it.", "The gradient at Pd is what is left of large parts that cancel. In our repeats of gradients over 0.3 × 10²¹ V/m² that passed our other checks, our DFT code's and VASP's sizes differed by over a quarter at 3 of 36 sites of Pd.", "The gradient at Au1 and Au2 is less sure than the known error says. Those of linear gold(I) were 11 to 38% too small, and those of square-planar gold(III) up to 1.9 mm/s off, most of all where the measured one is near zero.", "At Sr, Pd and Ge, a coarser mesh of k-points may change the gradient by up to a quarter, or by 0.04 × 10²¹ V/m² where it is small.", "Where the asymmetry is near 1, Vzz's sign and axis say little."]}, "run_times": {"this_property": ["Our DFT code, r²SCAN single point with electric field gradients (5 atoms, 3,840 k-points): 4.5 min on 4 vCPUs (Intel Xeon).", "Our DFT code, r²SCAN single point with electric field gradients on a coarser k-mesh as a check (5 atoms, 1,920 k-points): 35 s on 4 vCPUs (Intel Xeon).", "Our DFT code, r²SCAN single point (5 atoms, 864 k-points): 37 s on 4 vCPUs (Intel Xeon).", "Together these used 23 vCPU-minutes."]}}